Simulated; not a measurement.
{"formula": "InNb(PO4)2", "space_group": "C2/m", "property": "relaxed structure and formation energy", "method": {"name": "r²SCAN", "program": "dft", "known_error": "On oxides and halides in our tests, it missed measured formation enthalpies by 0.07 eV per atom and volumes by 1% on average. Its competing phases and elements may have used any of our builds. Put on one zero, their energies agreed within 0.13 meV per atom in nine of ten, but about one magnetic run in fifty ended in another state."}, "notes": ["A learned potential took the relaxation's first steps, and DFT finished it. No distortion of lower symmetry was looked for, except any that an order of spins or orbitals brings, so the crystal may be unstable against one.", "The hull is built from a list of measured and predicted phases of these elements, in the same method. Most of those were relaxed by a learned potential and then loosely by DFT, which in a few left the potential's cell as it was.", "In our tests the cohesive energies of 22 transition metals missed by 0.4 eV per atom on average, and a compound carries its elements' errors in proportion.", "A label such as O1 counts that element's sites, in the structure's order.", "Our list of phases has no other structure of this formula, so none was compared.", "The gap in r²SCAN is typically 20 to 30% too narrow, by our tests."], "values": {"formation_energy_eV_per_atom": -2.354, "energy_above_hull_meV_per_atom": 78, "cohesive_energy_eV_per_atom": 5.55, "band_gap_eV": 2.07, "gap_is_direct": false, "least_direct_gap_eV": 2.12, "density_g_per_cm3": 3.5, "volume_Å3_per_atom": 15.72, "magnetic_order": "none", "dimensions_of_bonding": 3, "is_polar": false, "nearest_neighbours_Å": {"P–O": 1.48, "Nb–O": 1.94, "In–O": 2.87}, "neighbours": {"In": "10 O (2 at 2.87, 4 at 3.17 and 4 at 3.27 Å)", "Nb": "6 O (2 at 1.94 and 4 at 1.98 Å) [NbO₆ octahedron]", "P": "4 O (1 at 1.48 and 3 at 1.56 Å)", "O1": "1 P at 1.56 Å and 1 Nb at 1.94 Å (P–O–Nb 159°)", "O2": "1 P at 1.48 Å and 3 In (1 at 2.87 and 2 at 3.27 Å)", "O3": "1 P at 1.56 Å, 1 Nb at 1.98 Å (P–O–Nb 148°) and 1 In at 3.17 Å"}, "lowest_mixture_of_other_formulas": [{"formula": "NbO(PO4)", "space_group": "P2_1/c", "share_of_atoms": 0.583, "formation_energy_eV_per_atom": -2.694, "structure_is_from": "the Materials Project"}, {"formula": "InPO4", "space_group": "Cmcm", "share_of_atoms": 0.375, "formation_energy_eV_per_atom": -2.253, "structure_is_from": "the Materials Project"}, {"formula": "InP", "space_group": "F-43m", "share_of_atoms": 0.042, "formation_energy_eV_per_atom": -0.378, "structure_is_from": "the Materials Project"}], "energy_above_that_mixture_meV_per_atom": 78}, "structure": {"cell": {"a": 8.609, "b": 5.254, "c": 8.346, "beta": 91.72}, "sites": [["In", "2a", 0, 0, 0], ["Nb", "2c", 0, 0, 0.5], ["P", "4i", 0.353, 0, 0.7043], ["O", "4i", 0.2134, 0, 0.5805], ["O", "4i", 0.3067, 0, 0.8735], ["O", "8j", 0.0479, 0.2636, 0.3398]], "relaxed_in": "r²SCAN", "before_relaxation": {"source": "a calculated one, made by putting other elements into a structure from the Materials Project or the Crystallography Open Database and relaxing it with the learned potential PET-OMat", "space_group": "C2/m", "cell": {"a": 8.864, "b": 5.294, "c": 8.514, "beta": 92.25}, "sites": [["In", "2a", 0, 0, 0], ["Nb", "2c", 0, 0, 0.5], ["P", "4i", 0.3509, 0, 0.7048], ["O", "4i", 0.2074, 0, 0.5906], ["O", "4i", 0.315, 0, 0.8746], ["O", "8j", 0.0543, 0.2642, 0.3435]]}}, "notes_on_the_results": {"notes": ["Through its 10 O, In shares edges with 6 In, 2 Nb and 4 P, and corners with 2 P. Through its 6 O, Nb shares edges with 2 In, and corners with 6 P. Through its 4 O, P shares edges with 2 In, and corners with 1 In and 3 Nb.", "The formation energy is relative to tetragonal In, bcc Nb, black P (measured enthalpies usually start from red P or else from white P, which lies higher) and O₂ molecules.", "No moments survive from a start with parallel spins.", "The band gap is indirect, from the zone-boundary point k = (1, 0, −0.5) to the zone-boundary point k = (0, 0, 0.5). The least direct gap lies at the zone-boundary point k = (1, 0, −0.5). Here k is in the reciprocal axes of the conventional cell."]}, "run_times": {"relaxation_and_ground_state": ["The learned potential PET-MAD, first guess at the structure, which DFT may not use (12 atoms): 12 s on 4 vCPUs (Intel Xeon).", "r²SCAN single point (12 atoms, 48 k-points, spin-polarised): 11 s on 4 vCPUs (AMD EPYC).", "r²SCAN relaxation (12 atoms, 48 k-points, 9 steps): 19 s on 4 vCPUs (AMD EPYC).", "r²SCAN relaxation (12 atoms, 243 k-points, 2 steps): 9 s on 16 vCPUs (AMD EPYC).", "r²SCAN single point with band energies (12 atoms, 48 k-points, bands at 104 k-points): 8 s on 16 vCPUs (AMD EPYC).", "r²SCAN single point with band energies, 2 runs (12 atoms, 48 k-points): 8 s (bands at 15 k-points) and 10 s (bands at 53 k-points) on 4 vCPUs (AMD EPYC).", "Together these used 8.5 vCPU-minutes."]}}